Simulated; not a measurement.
{"formula": "Lu2Cu2O5", "space_group": "Pna2_1", "property": "electric field gradients and quadrupole couplings", "method": {"name": "r²SCAN", "program": "dft", "known_error": "In our tests on 74 crystals, none a known magnet or with a U, 83 quadrupole couplings lay typically 10% from the measured ones, but small ones can be far off, and in four salts with nearly degenerate d orbitals Fe's Mössbauer splittings were mostly 1.6 to 3 times too large."}, "notes": ["The gradients are for atoms at rest. Vzz is the tensor's principal value of largest size. A coupling is the size of eQVzz/h, for the isotope's tabulated quadrupole moment Q (Stone, IAEA, INDC(NDS)-0833, 2021). A site's number counts its element's sites in the structure's order.", "Spin–orbit coupling is left out, which can move the gradients at and beside Lu. In our tests it moved some heavy elements' by next to nothing, and Bi's in Bi₂Se₃ by over half.", "The gradients are those of the magnetic state, whose order, uneven filling of the orbitals or slight distortion can give a site a gradient or an asymmetry that the structure's symmetry forbids. Where it makes a site's atoms differ, the largest is given. An NQR line leaves out the hyperfine field of that order, which would split it.", "The remaining notes are on the crystal's structure and ground state.", "r²SCAN can choose the wrong magnetic order, or give one to a crystal that really has none."], "caution": "The crystal's structure or ground state is in some doubt; see the notes after the results.", "structure": {"cell": {"a": 10.689, "b": 3.404, "c": 12.34}, "sites": [["Lu", "4a", 0.0423, 0.2174, 0], ["Lu", "4a", 0.208, 0.2168, 0.3288], ["Cu", "4a", 0.0112, 0.3436, 0.7173], ["Cu", "4a", 0.2382, 0.1516, 0.612], ["O", "4a", 0.0712, 0.2806, 0.5665], ["O", "4a", 0.076, 0.724, 0.3572], ["O", "4a", 0.1248, 0.3255, 0.1645], ["O", "4a", 0.1782, 0.2139, 0.7633], ["O", "4a", 0.1743, 0.7193, 0.9723]], "relaxed_in": "r²SCAN", "starting_structure": "a measured one from the Crystallography Open Database"}, "values": {"sites": {"Lu1": {"Vzz_1e21_V_per_m2": 16.7, "asymmetry": 0.13, "isotope": "175Lu", "quadrupole_coupling_size_MHz": 1405, "highest_NQR_line_MHz": 301}, "Lu2": {"Vzz_1e21_V_per_m2": 17.6, "asymmetry": 0.25, "isotope": "175Lu", "quadrupole_coupling_size_MHz": 1487, "highest_NQR_line_MHz": 317}, "Cu1": {"Vzz_1e21_V_per_m2": -6.86, "asymmetry": 0.29, "Vzz_axis": "at 74° to its shortest bond (to O)", "isotope": "63Cu", "quadrupole_coupling_size_MHz": 36.5, "highest_NQR_line_MHz": 18.5}, "Cu2": {"Vzz_1e21_V_per_m2": -6.64, "asymmetry": 0.32, "Vzz_axis": "at 74° to its shortest bond (to O)", "isotope": "63Cu", "quadrupole_coupling_size_MHz": 35.3, "highest_NQR_line_MHz": 18.0}, "O1": {"Vzz_1e21_V_per_m2": -4.11, "asymmetry": 0.26, "isotope": "17O", "quadrupole_coupling_size_MHz": 2.54, "highest_NQR_line_MHz": 0.753}, "O2": {"Vzz_1e21_V_per_m2": 4.74, "asymmetry": 0.35, "isotope": "17O", "quadrupole_coupling_size_MHz": 2.94, "highest_NQR_line_MHz": 0.861}, "O3": {"Vzz_1e21_V_per_m2": -6.22, "asymmetry": 0.53, "isotope": "17O", "quadrupole_coupling_size_MHz": 3.85, "highest_NQR_line_MHz": 1.1}, "O4": {"Vzz_1e21_V_per_m2": -3.99, "asymmetry": 0.24, "isotope": "17O", "quadrupole_coupling_size_MHz": 2.47, "highest_NQR_line_MHz": 0.732}, "O5": {"Vzz_1e21_V_per_m2": 4.73, "asymmetry": 0.4, "isotope": "17O", "quadrupole_coupling_size_MHz": 2.93, "highest_NQR_line_MHz": 0.853}}}, "ground_state": {"method": "r²SCAN", "program": "dft", "energy_above_hull_meV_per_atom": 33, "magnetic_order": "antiferromagnetic"}, "notes_on_the_results": {"notes": ["By Löwdin's projections, Cu1's d orbitals hold 9.32 electrons, and dxy + dx²−y² − (dxz + dyz)/2 − dz² is −0.53, with z along the axis of Vzz; Cu2's d orbitals hold 9.32 electrons, and dxy + dx²−y² − (dxz + dyz)/2 − dz² is −0.53, with z along the axis of Vzz. These counts move charge from anions to cations, so they compare only between sites with like neighbours, and to about 0.03 electron. A positive imbalance makes Vzz more positive, but uneven p orbitals, which aren't counted, often outweigh it.", "The remaining notes are on the crystal's structure and ground state.", "Without a U, the gap in r²SCAN of a compound with moments on an open d shell can be several times too narrow."]}, "run_times": {"this_property": ["r²SCAN single point with electric field gradients (36 atoms, 108 k-points, spin-polarised): 4.7 min on 16 vCPUs (Intel Xeon).", "r²SCAN single point (36 atoms, 108 k-points, spin-polarised): 3.2 min on 16 vCPUs (AMD EPYC).", "Together these used 2.1 vCPU-hours."]}}